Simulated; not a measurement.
{"formula": "La6BiSb2As3", "space_group": "C2/m", "property": "band gap", "method": {"name": "HSE06, without phonons or spin–orbit coupling, but for the values that name the coupling", "program": "dft", "known_error": "In our tests HSE06 closed several narrow gaps, of up to 0.3 eV, and an optical one of 0.75 eV. A zero can also be false where the real crystal has a lower symmetry."}, "values": {"band_gap_eV": 0.0, "band_gap_with_spin_orbit_eV": 0.0}, "structure": {"cell": {"a": 19.654, "b": 4.49, "c": 9.029, "beta": 103.65}, "sites": [["La", "4i", 0.1638, 0, 0.5913], ["La", "4i", 0.1711, 0, 0.076], ["La", "4i", 0.4967, 0, 0.2613], ["Bi", "2a", 0, 0, 0], ["Sb", "4i", 0.3334, 0, 0.6666], ["As", "2c", 0, 0, 0.5], ["As", "4i", 0.3334, 0, 0.1669]], "relaxed_in": "r²SCAN+rVV10", "starting_structure": "a calculated one from the Alexandria database"}, "ground_state": {"method": "r²SCAN+rVV10", "program": "dft", "energy_above_hull_meV_per_atom": 19, "band_gap_eV": 0.0, "band_gap_with_spin_orbit_eV": 0.0, "magnetic_order": "none"}, "notes_on_the_results": {"notes": ["The valence and conduction bands overlap, by at least 0.34 eV.", "When HSE06 is made self-consistent with spin–orbit coupling, any gap is still under 0.05 eV.", "The remaining notes are on the crystal's structure and ground state.", "Spin–orbit coupling takes the ground state's density of states at the Fermi level from 0.07 to 0.10 per eV per atom."]}, "run_times": {"this_property": ["HSE06 single point with band energies (12 atoms, 36 k-points, bands at 2 k-points): 41 s on 16 vCPUs (Intel Xeon).", "HSE06+SOC single point with band energies (12 atoms, 36 k-points, bands at 2 k-points): 2.9 min on 32 vCPUs (AMD EPYC).", "Together these used 1.7 vCPU-hours."]}}